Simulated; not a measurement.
{"formula": "CaZn(AsO4)F", "space_group": "C2/c", "property": "refractive index and optical absorption", "method": {"name": "r²SCAN by independent particles, moved to HSE06's gap, without excitons, local fields, phonons or spin–orbit coupling", "program": "dft", "known_error": "In our tests on 54 crystals with direct gaps over 1.2 eV, it missed the refractive index measured below the gap by 3% on average, while Abbe numbers were about a quarter too high, and absorption near the edge was often only half the measured."}, "notes": ["The remaining notes are on the crystal's structure and ground state.", "The gap in r²SCAN is typically 20 to 30% too narrow, by our tests."], "values": {"refractive_index_at_long_wavelengths": 1.72, "electronic_permittivity": 2.97, "refractive_index_at_589_nm": 1.74, "refractive_index_at_589_nm_by_polarisation": {"nearly perpendicular to the bc plane": 1.73, "at 10° from c": 1.73, "along b": 1.76}, "birefringence_at_long_wavelengths": 0.031, "birefringence_at_589_nm": 0.033, "abbe_number": 57, "onset_of_direct_absorption_at_1_per_μm_eV": 6.06, "onset_above_band_gap_eV": 0.73, "onset_of_direct_absorption_at_10_per_μm_eV": 6.68, "direct_absorption_at_589_nm_per_μm": 0, "efficiency_of_an_ideal_solar_cell_0.5_μm_thick_by_direct_absorption_percent": 0.0}, "structure": {"cell": {"a": 6.704, "b": 9.008, "c": 7.139, "beta": 113.96}, "sites": [["Ca", "4e", 0, 0.3359, 0.25], ["Zn", "4a", 0, 0, 0], ["As", "4e", 0, 0.6801, 0.25], ["O", "8f", 0.1165, 0.2155, 0.6241], ["O", "8f", 0.1771, 0.4369, 0.9255], ["F", "4e", 0, 0.0888, 0.25]], "relaxed_in": "r²SCAN", "starting_structure": "a calculated one from the Open Quantum Materials Database"}, "ground_state": {"method": "r²SCAN", "program": "dft", "energy_above_hull_meV_per_atom": 11, "magnetic_order": "none"}, "notes_on_the_results": {"notes": ["Every transition is moved up by 1.36 eV, which makes the least direct gap 5.52 eV, as in HSE06. The band gap in HSE06 is 5.33 eV, and without phonons nothing is absorbed between the two.", "The transition across r²SCAN's least direct gap, at Γ, is forbidden or nearly so: its Kane energy 2|p|²/m is under 0.01 eV. The first transition at that point whose mean Kane energy is 1 eV or more lies 0.84 eV higher.", "Direct absorption that is under 1 per μm, but can still matter in a thick piece, begins at the least direct gap of 5.52 eV.", "Some polarisation reaches 1 per μm at 6.02 eV, and at 6.37 eV all of them do, a spread of 0.35 eV. The first polarisation lies at 57° from a and the last at 29° from a, 86° apart.", "Up to 13 eV, the mean ε₂, smoothed, has peaks of 2.1 at 8.0 eV, 3.2 at 9.5 eV and 3.3 at 11.6 eV.", "The onsets share the error of HSE06's gap. In our tests on crystals other than halides to which it gave 4 to 6 eV, HSE06 missed 14 measured band gaps by 0.4 eV on average, nearly always too narrow, and 28 edges of absorption by as much, either way."]}, "run_times": {"this_property": ["HSE06 single point with band energies (16 atoms, 30 k-points, bands at 5 k-points): 22 s on 16 vCPUs (AMD EPYC).", "r²SCAN single point with independent-particle optics, 2 runs (16 atoms, 84 k-points): 21 s (1 k-point for the optics, 37 empty bands) and 4.9 min (55 empty bands) on 4 vCPUs (AMD EPYC).", "Together these used 27 vCPU-minutes."]}}